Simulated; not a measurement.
{"formula": "Pb3(BO3)2", "space_group": "C2/m", "property": "relaxed structure and formation energy", "method": {"name": "r²SCAN+rVV10", "program": "dft", "known_error": "On layered crystals in our tests, it missed measured formation enthalpies by 0.08 eV per atom and volumes by 1.9% on average. Its competing phases and elements may have used any of our builds. Put on one zero, their energies agreed within 0.13 meV per atom in nine of ten, but about one magnetic run in fifty ended in another state."}, "notes": ["A learned potential took the relaxation's first steps, and DFT finished it. No distortion of lower symmetry was looked for, except any that an order of spins or orbitals brings, so the crystal may be unstable against one.", "The values with spin–orbit coupling rest on a further run, with no atom moved. All the others leave it out. In our tests on four compounds of Pb, formation energies lay 0.12 eV per atom below measured enthalpies on average without the coupling, and 0.03 below with it.", "The hull is built from a list of measured and predicted phases of these elements, in the same method. Most of those were relaxed by a learned potential and then loosely by DFT, which in a few left the potential's cell as it was.", "Without spin–orbit coupling, which lowers free atoms of Tl, Pb, Bi and Po, the cohesive energy is too high.", "A label such as Pb1 counts that element's sites, in the structure's order.", "The formation energy is relative to fcc Pb, α-rhombohedral B and O₂ molecules.", "Our list of phases has no other structure of this formula, so none was compared.", "The gap in r²SCAN+rVV10 is typically 20 to 30% too narrow, by our tests.", "With spin–orbit coupling a gap in r²SCAN+rVV10 is usually too narrow, so it needn't be nearer the real one than the gap without."], "structure": {"cell": {"a": 6.275, "b": 5.405, "c": 9.612, "beta": 93.6}, "sites": [["Pb", "2a", 0, 0, 0], ["Pb", "4i", 0.2275, 0, 0.3556], ["B", "4i", 0.3186, 0, 0.7701], ["O", "4i", 0.413, 0, 0.6433], ["O", "8j", 0.2391, 0.2795, 0.1709]], "relaxed_in": "r²SCAN+rVV10", "before_relaxation": {"source": "a calculated one from the Alexandria database", "space_group": "C2/m", "cell": {"a": 6.609, "b": 5.457, "c": 9.918, "beta": 93.31}, "sites": [["Pb", "2a", 0, 0, 0], ["Pb", "4i", 0.2493, 0, 0.3464], ["B", "4i", 0.3142, 0, 0.7759], ["O", "4i", 0.4048, 0, 0.6521], ["O", "8j", 0.2405, 0.2802, 0.1652]]}}, "values": {"formation_energy_eV_per_atom": -1.915, "energy_above_hull_meV_per_atom": 27, "cohesive_energy_eV_per_atom": 5.46, "band_gap_eV": 3.06, "gap_is_direct": false, "least_direct_gap_eV": 3.22, "density_g_per_cm3": 7.55, "volume_Å3_per_atom": 14.79, "magnetic_order": "none", "formation_energy_with_spin_orbit_eV_per_atom": -1.834, "band_gap_with_spin_orbit_eV": 2.87, "least_direct_gap_with_spin_orbit_eV": 3.04, "dimensions_of_bonding": 2, "is_polar": false, "nearest_neighbours_Å": {"B–O": 1.38, "Pb–O": 2.26}, "neighbours": {"Pb1": "8 O (4 at 2.63 and 4 at 2.67 Å) [distorted PbO₈ cube]", "Pb2": "6 O (3 at 2.26 to 2.34 and 3 at 2.84 to 2.93 Å) [PbO₃ trigonal pyramid]", "B": "3 O (2 at 1.38 and 1 at 1.39 Å)", "O1": "1 B at 1.39 Å and 4 Pb (1 at 2.26, 2 at 2.84 and 1 at 2.93 Å)", "O2": "1 B at 1.38 Å and 3 Pb (1 at 2.34, 1 at 2.63 and 1 at 2.67 Å)"}, "shortest_distances_of_other_pairs_Å": {"Pb–B": 2.97, "Pb–Pb": 3.62}, "lowest_mixture_of_other_formulas": [{"formula": "Pb2B2O5", "space_group": "P1", "share_of_atoms": 0.818, "formation_energy_eV_per_atom": -2.091, "structure_is_from": "the Materials Project"}, {"formula": "PbO", "space_group": "P4/nmm", "share_of_atoms": 0.182, "formation_energy_eV_per_atom": -1.271, "structure_is_from": "the Materials Project"}], "energy_above_that_mixture_meV_per_atom": 27}, "notes_on_the_results": {"notes": ["Through its 8 O, Pb1 shares edges with 6 Pb and 2 B, and corners with 4 Pb and 4 B. Through its 6 O, Pb2 shares edges with 4 Pb and 2 B, and corners with 8 Pb (Pb–O–Pb 108 to 144°) and 2 B. Through its 3 O, B shares edges with 3 Pb, and corners with 4 Pb.", "The strongest bonds, judged by their lengths, form layers, and the shortest contact between those is Pb–O at 2.93 Å.", "No moments survive from a start with parallel spins.", "The band gap is indirect, from a point near k = (0.04, 0.76, −0.5) to a point near k = (0.45, 0.43, 0.23). The least direct gap lies at a point near k = (0.47, 0.41, 0.25). Here k is in the reciprocal axes of the conventional cell."]}, "run_times": {"relaxation_and_ground_state": ["The learned potential PET-MAD, first guess at the structure, which DFT may not use (11 atoms): 12 s on 4 vCPUs (Intel Xeon).", "r²SCAN+rVV10 single point, 2 runs (11 atoms): 9 s (48 k-points) and 10 s (64 k-points, spin-polarised) on 4 vCPUs (Intel Xeon).", "r²SCAN+rVV10 relaxation, 2 runs (11 atoms): 10 s (64 k-points, 9 steps) and 16 s (240 k-points, 2 steps) on 4 vCPUs.", "r²SCAN+rVV10 single point with band energies, 3 runs (11 atoms, 64 k-points): from 5 s (bands at 45 k-points) to 9 s (bands at 135 k-points) on 4 vCPUs, summing to 22 s.", "r²SCAN+rVV10+SOC single point with band energies (11 atoms, 48 k-points, bands at 12 k-points): 16 s on 4 vCPUs (Intel Xeon 6975P-C).", "r²SCAN+rVV10+SOC single point with band energies (11 atoms, 48 k-points, with a search for the band edges over many further k-points): 3 s on one H100 GPU.", "Together these used 6.3 vCPU-minutes and 3 s of an H100."]}}